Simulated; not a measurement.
{"formula": "Mg4B6O12Se", "space_group": "I-43m", "property": "relaxed structure and formation energy", "method": {"name": "r²SCAN", "program": "dft", "known_error": "On oxides and halides in our tests, it missed measured formation enthalpies by 0.07 eV per atom and volumes by 1% on average. Its competing phases and elements may have used any of our builds. Put on one zero, their energies agreed within 0.13 meV per atom in nine of ten, but about one magnetic run in fifty ended in another state."}, "notes": ["A learned potential took the relaxation's first steps, and DFT finished it. No distortion of lower symmetry was looked for, except any that an order of spins or orbitals brings, so the crystal may be unstable against one.", "The hull is built from a list of measured and predicted phases of these elements, in the same method. Most of those were relaxed by a learned potential and then loosely by DFT, which in a few left the potential's cell as it was.", "Our list of phases has no other structure of this formula, so none was compared.", "The gap in r²SCAN is typically 20 to 30% too narrow, by our tests."], "structure": {"cell": {"a": 7.729}, "sites": [["Mg", "8c", 0.1868, 0.1868, 0.1868], ["B", "12d", 0.25, 0.5, 0], ["O", "24g", 0.1461, 0.1461, 0.4339], ["Se", "2a", 0, 0, 0]], "relaxed_in": "r²SCAN", "before_relaxation": {"source": "a guess, made by putting other elements into another crystal's structure, and relaxing or resizing it with learned potentials", "space_group": "I-43m", "cell": {"a": 7.728}, "sites": [["Mg", "8c", 0.188, 0.188, 0.188], ["B", "12d", 0.25, 0.5, 0], ["O", "24g", 0.146, 0.146, 0.4345], ["Se", "2a", 0, 0, 0]]}}, "values": {"formation_energy_eV_per_atom": -2.653, "energy_above_hull_meV_per_atom": 0, "cohesive_energy_eV_per_atom": 6.16, "band_gap_eV": 6.08, "gap_is_direct": true, "least_direct_gap_eV": 6.08, "density_g_per_cm3": 3.12, "volume_Å3_per_atom": 10.04, "magnetic_order": "none", "dimensions_of_bonding": 3, "is_polar": false, "nearest_neighbours_Å": {"B–O": 1.48, "Mg–O": 1.96, "Mg–Se": 2.5}, "neighbours": {"Mg": "6 O (3 at 1.96 and 3 at 2.68 Å) and 1 Se at 2.50 Å", "B": "4 O at 1.48 Å", "O": "2 B at 1.48 Å (135° apart) and 2 Mg at 1.96 and 2.68 Å", "Se": "4 Mg at 2.50 Å"}, "shortest_distances_of_other_pairs_Å": {"Mg–B": 2.86}, "lowest_mixture_of_other_formulas": [{"formula": "MgB4O7", "space_group": "Pbca", "share_of_atoms": 0.522, "formation_energy_eV_per_atom": -2.694, "structure_is_from": "the Materials Project"}, {"formula": "Mg2B2O5", "space_group": "P2_1/c", "share_of_atoms": 0.391, "formation_energy_eV_per_atom": -2.85, "structure_is_from": "the Materials Project"}, {"formula": "MgSe", "space_group": "P6_3mc", "share_of_atoms": 0.087, "formation_energy_eV_per_atom": -1.473, "structure_is_from": "the Materials Project"}], "energy_above_that_mixture_meV_per_atom": -4}, "notes_on_the_results": {"notes": ["Through its 6 O and 1 Se, Mg shares edges with 6 B, and corners with 9 Mg. Through its 4 O, B shares edges with 4 Mg, and corners with 4 B (B–O–B 135°).", "The formation energy is relative to hcp Mg, α-rhombohedral B, O₂ molecules and trigonal Se.", "The MgSe in the mixture lies 11 meV per atom below a measured form, which is in space group Fm-3m (COD 9008673).", "The relaxed crystal is itself among the listed phases, one built by analogy with a form of Zn₄B₆O₁₂Se.", "No moments survive from a start with parallel spins.", "The band gap is direct, at Γ."]}, "run_times": {"relaxation_and_ground_state": ["The learned potential PET-MAD, first guess at the structure, which DFT may not use (23 atoms): 6 s on 4 vCPUs (Intel Xeon).", "r²SCAN single point, 2 runs (23 atoms): 14 s (6×6×6 k-mesh) and 17 s (4×4×4 k-mesh, spin-polarised) on 4 vCPUs (AMD EPYC).", "r²SCAN relaxation (23 atoms, 4×4×4 k-mesh, 5 steps): 14 s on 4 vCPUs (AMD EPYC).", "r²SCAN single point with band energies, 2 runs (23 atoms, 4×4×4 k-mesh): 9 s (bands at 2 k-points) and 14 s (bands at 19 k-points) on 4 vCPUs (AMD EPYC).", "Together these used 4.9 vCPU-minutes."]}}